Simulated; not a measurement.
{"formula": "BaFeRuO6", "space_group": "P312", "property": "plasma frequency and Fermi velocity", "method": {"name": "r²SCAN+U (U = 2.5 eV on Fe)", "program": "The DFT code and BoltzTraP2 26.3.1", "known_error": "In our tests on 28 metals, its plasma frequencies missed the measured ones by 13% in the median and were mostly too high, most of all in the magnets Fe and FeSn, at 1.7 and 2.6 times the measured."}, "notes": ["BoltzTraP2 interpolated the bands from 280 irreducible k-points. The sums over the Fermi surface are at 300 K, without spin–orbit coupling. The plasma frequency is Drude's, unscreened. All electrons are taken to have one mean free path λ, which isn't calculated. Correlations that make electrons heavier are left out.", "These figures depend on the U, and this method can leave a real Mott insulator metallic.", "These are the figures of the magnetic order that is given, and can change much with that order.", "The remaining notes are on the crystal's structure and ground state.", "r²SCAN+U can choose the wrong magnetic order, or give one to a crystal that really has none."], "caution": "Some of these results are doubtful; see the notes after them.", "structure": {"cell": {"a": 5.241, "c": 5.524}, "sites": [["Ba", "1a", 0, 0, 0], ["Fe", "1d", "1/3", "2/3", 0.5], ["Ru", "1f", "2/3", "1/3", 0.5], ["O", "6l", 0.4208, 0.0145, 0.7011]], "relaxed_in": "r²SCAN+U (U = 2.5 eV on Fe)", "starting_structure": "a calculated one from the Alexandria database"}, "values": {"plasma_frequency_eV": 0.31, "rms_fermi_velocity_1e5_m_per_s": 0.8, "resistivity_times_mean_free_path_1e-16_ohm_m2": 445, "lowest_plasma_frequency_eV": 0.18, "highest_plasma_frequency_eV": 0.36, "resistivity_times_mean_free_path_along_best_axis_1e-16_ohm_m2": 350, "resistivity_times_mean_free_path_along_worst_axis_1e-16_ohm_m2": 974}, "ground_state": {"method": "r²SCAN+U", "program": "dft", "energy_above_hull_meV_per_atom": 96, "magnetic_order": "antiferromagnetic", "kind_of_order_is_decided_in_this_method": false}, "notes_on_the_results": {"notes": ["The plasma frequency is 0.36 eV in the ab plane and 0.18 along c, with a root mean square of 0.31. On their own k-mesh, these sums have 0.084 states per eV and atom at the Fermi level.", "The resistivity times λ is 350 × 10⁻¹⁶ Ω m² in the ab plane and 974 along c, with a harmonic mean of 445.", "A plasma frequency under 0.2 eV may be mostly the k-mesh's noise.", "In this method it has few carriers, whose number rests on a slight overlap of the bands, so these figures are only rough.", "The remaining notes are on the crystal's structure and ground state.", "Another structure of this formula, one from Alexandria in space group P312 too, with much the same sites but 3% smaller in volume, lies 23 meV per atom below the crystal.", "The magnetic order is undecided, since the lowest states are too close to rank with confidence.", "The Ru ions lie on a symmetry axis and, by a rough count from the net moment, may have their d level partly filled, and no run started from a Jahn–Teller distortion that alternates from ion to ion. So r²SCAN+U could have missed a gap that needs such a distortion, or an order of the orbitals or charges.", "The crystal comes out as a metal with its U, which suits insulators: a U favours moments, and an order of charges or orbitals that would open a gap can be missed.", "The ground state leaves out spin–orbit coupling, which is strong on Ru, and can change or remove the moments, and with them the order and any gap."]}, "run_times": {"this_property": ["r²SCAN+U single point with band energies, 5 runs (18 atoms, 500 k-points, spin-polarised): from 30 s (bands at 44 k-points) to 95 s (bands at 320 k-points) on 16 vCPUs (AMD EPYC), summing to 5.4 min.", "BoltzTraP2, band interpolation and Boltzmann transport, 3 runs (18 atoms, 12 bands): from 3 s (44 irreducible k-points) to 3 s (280 irreducible k-points) on 4 vCPUs, summing to 9 s.", "Together these used 87 vCPU-minutes."]}}